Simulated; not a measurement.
{"formula": "Tl4NpS4", "space_group": "C2/m", "property": "relaxed structure and formation energy", "method": {"name": "r²SCAN+rVV10", "program": "dft", "known_error": "On compounds of Pa to Cm in our tests, with or without rVV10, it missed over 50 measured formation enthalpies by 0.07 to 0.08 eV per atom and 147 volumes by 2.2% on average."}, "notes": ["A learned potential took the relaxation's first steps, and DFT finished it. No distortion of lower symmetry was looked for, except any that an order of spins or orbitals brings, so the crystal may be unstable against one.", "The values with spin–orbit coupling rest on a further run, with no atom moved and the spins started along c. All the others leave it out. With Pa to Cm we haven't tested the coupling's effect on the formation energy against measurement, and it can differ much between functionals and between programs.", "The hull is built from a list of measured and predicted phases of these elements, in the same method. Most of those were relaxed by a learned potential and then loosely by DFT, which in a few left the potential's cell as it was.", "In our tests the cohesive energies of Th to Cm missed by up to 1 eV per atom.", "Without spin–orbit coupling, which lowers free atoms of Tl, Pb, Bi and Po, the cohesive energy is too high.", "A label such as Tl1 counts that element's sites, in the structure's order.", "The formation energy is relative to hcp Tl, α-Np and orthorhombic S₈.", "Our list of phases has no other structure of this formula, so none was compared.", "A partly filled 5f shell has several states in r²SCAN, and a calculation can end in one that is up to 0.1 eV per atom above the lowest, with another gap and another ranking of the magnetic orders.", "The moments on neptunium are the spins alone, without the orbital moment, which opposes the spin and is usually as large or larger. The real moments on neptunium, and their order, may be quite different, or they may vanish.", "Neptunium has no stable isotope, so this crystal is radioactive.", "r²SCAN+rVV10 can choose the wrong magnetic order, or give one to a crystal that really has none."], "caution": "Some of these results are doubtful; see the notes after them.", "structure": {"cell": {"a": 13.829, "b": 4.074, "c": 10.367, "beta": 121.58}, "sites": [["Tl", "4i", 0.19, 0, 0.7629], ["Tl", "4i", 0.4181, 0, 0.6013], ["Np", "2a", 0, 0, 0], ["S", "4i", 0.1694, 0, 0.2889], ["S", "4i", 0.396, 0, 0.0574]], "relaxed_in": "r²SCAN+rVV10", "before_relaxation": {"source": "a calculated one from the Alexandria database", "space_group": "C2/m", "cell": {"a": 14.359, "b": 4.115, "c": 10.609, "beta": 121.34}, "sites": [["Tl", "4i", 0.1999, 0, 0.7771], ["Tl", "4i", 0.4156, 0, 0.6098], ["Np", "2a", 0, 0, 0], ["S", "4i", 0.1671, 0, 0.2791], ["S", "4i", 0.4055, 0, 0.0626]]}}, "values": {"formation_energy_eV_per_atom": -0.96, "energy_above_hull_meV_per_atom": 0, "cohesive_energy_eV_per_atom": 3.92, "band_gap_eV": 0.79, "gap_is_direct": false, "least_direct_gap_eV": 1.11, "density_g_per_cm3": 7.89, "volume_Å3_per_atom": 27.64, "magnetic_order": "ferromagnetic", "kind_of_order_is_decided_in_this_method": false, "net_moment_μB_per_formula_unit": 3.0, "formation_energy_with_spin_orbit_eV_per_atom": -0.899, "band_gap_with_spin_orbit_eV": 0.75, "dimensions_of_bonding": 2, "is_polar": false, "nearest_neighbours_Å": {"Np–S": 2.67, "Tl–S": 2.89}, "neighbours": {"Tl1": "5 S (1 at 2.89, 2 at 3.05 and 2 at 3.37 Å)", "Tl2": "4 S (2 at 2.89, 1 at 3.10 and 1 at 3.26 Å) [TlS₄, all to one side, with angles of 80, 87, 90 and 161°]", "Np": "6 S (2 at 2.67 and 4 at 2.73 Å) [NpS₆ octahedron, angles 84 to 96°]", "S1": "1 Np at 2.67 Å and 5 Tl (2 at 2.89, 2 at 3.05 and 1 at 3.26 Å)", "S2": "2 Np at 2.73 Å and 4 Tl (1 at 2.89, 1 at 3.10 and 2 at 3.37 Å)"}, "shortest_distances_of_other_pairs_Å": {"Tl–Tl": 3.81}, "lowest_mixture_of_other_formulas": [{"formula": "Tl2NpS3", "space_group": "Fddd", "share_of_atoms": 0.667, "formation_energy_eV_per_atom": -1.172, "structure_is_from": "Alexandria"}, {"formula": "Tl2S", "space_group": "P3", "share_of_atoms": 0.333, "formation_energy_eV_per_atom": -0.418, "structure_is_from": "the Materials Project"}], "energy_above_that_mixture_meV_per_atom": -39}, "notes_on_the_results": {"notes": ["Through its 5 S, Tl1 shares edges with 5 Tl and 3 Np, and corners with 7 Tl (Tl–S–Tl 72 to 168°) and 2 Np. Through its 4 S, Tl2 shares edges with 3 Tl and 2 Np, and corners with 9 Tl (Tl–S–Tl 72 to 168°) and 1 Np. Through its 6 S, Np shares edges with 10 Tl and 2 Np, and corners with 6 Tl.", "The strongest bonds, judged by their lengths, form layers, and the shortest contact between those is Tl–S at 3.37 Å.", "The relaxed crystal is itself among the listed phases, one from Alexandria.", "The magnetic order is undecided, since the lowest states are too close to rank with confidence.", "The gap depends on the order: in r²SCAN+rVV10 and on the same k-points, another state, with opposed spins and no net moment, has a gap that is 0.05 eV wider.", "The band gap is indirect, from Γ to a point near k = (0.92, 0.35, −0.08). Both edges of the gap belong to the majority spin. The least direct gap within one spin lies at the zone-boundary point k = (0.5, 0.5, −0.5). r²SCAN puts the filled 5f levels of neptunium too high and the empty ones too low, so the real gap may be much wider than r²SCAN's. Here k is in the reciprocal axes of the conventional cell."]}, "run_times": {"relaxation_and_ground_state": ["The learned potential PET-OMat, first guess at the structure, which DFT may not use (9 atoms): 8 s on 4 vCPUs (AMD EPYC).", "r²SCAN+rVV10 single point, 2 runs (9 atoms): 30 s (108 k-points, light settings) and 2.2 min (36 k-points, spin-polarised) on 4 vCPUs (Intel Xeon).", "r²SCAN+rVV10 single point, 12 runs (spin-polarised): from 21 s (9 atoms, 120 k-points, light settings) to 3.4 min (36 atoms, 32 k-points, light settings) on 16 vCPUs, summing to 11 min.", "r²SCAN+rVV10 relaxation, 5 runs (spin-polarised): from 61 s (9 atoms, 144 k-points, 2 steps) to 16 min (36 atoms, 48 k-points, 2 steps) on 16 vCPUs, summing to 25 min.", "r²SCAN+rVV10 single point with band energies, 3 runs (9 atoms, spin-polarised): from 27 s (48 k-points, bands at 16 k-points) to 1.8 min (192 k-points, bands at 34 k-points) on 16 vCPUs, summing to 3.4 min.", "r²SCAN+rVV10+SOC single point with band energies (9 atoms, 48 k-points, bands at 16 k-points): 61 s on 16 vCPUs (AMD EPYC).", "Together these used 11 vCPU-hours."]}}